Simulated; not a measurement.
{"formula": "Tb5DyN6", "space_group": "C2/m", "property": "orbital make-up of the electronic states", "method": {"name": "r²SCAN, with Löwdin's projections of the states", "program": "our DFT code", "known_error": "In our tests on 61 crystals, our DFT code and VASP agreed within 0.05 eV on a centre and 1 point on a share nine times in ten, but another choice of orbitals often changes a share by 10 to 60% of itself, and typically moves a centre by 0.1 eV, or by 0.3 for an early metal's d and 0.7 for a metal's p."}, "notes": ["Our DFT code projects the states on free atoms' orbitals, made orthogonal by Löwdin's method, and our own script averages over energy, so counts and shares are approximate.", "A shell's centre is the mean energy of the middle 80% of its filled states, over all its element's atoms, and its marks are the means around their 10% and 90% points. Its count includes its share of the bonds, so a formally empty shell has one too.", "What a shell has below the lowest energy that is counted, as in the 2s bands of N, O and F, is left out, so its count can be short.", "Energies are from the valence-band top, and states are counted down to −12 eV. A shell may have gaps between its marks, so its centre is a mean and needn't be a level. Weight in a distant band can pull a mark far out, and the centre too.", "The shares of the highest filled and the lowest empty state are means over any states that are degenerate with them. Those within 0.3 eV can differ, since a flatter band nearby can outweigh that state.", "The rest of the states lies in shells that aren't named, such as most elements' outer s, or in no orbital, as between the atoms. Most metals' empty p shells aren't projected on, so their neighbours' counts and shares take in part of that weight.", "The d shells of Tb and Dy are wide enough to take in part of the neighbours' states, so their weight in the filled states can be too high.", "The remaining notes are on the crystal's structure and ground state.", "Tb and Dy are calculated as trivalent, with their 4f electrons held in the core, so those moments and levels are left out. Their PAW files are pslibrary's, regenerated with an added f projector that was set by agreement with VASP."], "caution": "The crystal's structure or ground state is in some doubt; see the notes after the results.", "values": {"filled_shells": {"Tb 5d": {"electrons_per_atom": 1.5, "centre_eV": -2.01, "lower_mark_eV": -3.3, "upper_mark_eV": -1.1}, "Dy 5d": {"electrons_per_atom": 1.4, "centre_eV": -2.0, "lower_mark_eV": -3.3, "upper_mark_eV": -1.1}, "N 2p": {"electrons_per_atom": 4.1, "centre_eV": -1.81, "lower_mark_eV": -3.1, "upper_mark_eV": -0.8}}, "shares_within_0.3_eV_of_the_valence_band_top_percent": {"N 2p": 91, "Tb 5d": 5, "Dy 5d": 1, "the rest": 3}, "shares_within_0.3_eV_of_the_conduction_band_bottom_percent": {"Tb 5d": 74, "Dy 5d": 14, "N 2p": 11, "the rest": 1}, "shares_of_the_highest_filled_state_percent": {"N 2p": 97, "the rest": 3}, "shares_of_the_lowest_empty_state_percent": {"Tb 5d": 84, "Dy 5d": 16}}, "structure": {"cell": {"a": 6.025, "b": 10.436, "c": 6.025, "beta": 109.47}, "sites": [["Tb", "2a", 0, 0, 0], ["Tb", "4g", 0, 0.3335, 0], ["Tb", "4h", 0, 0.1667, 0.5], ["Dy", "2d", 0, 0.5, 0.5], ["N", "4i", 0.2509, 0, 0.7494], ["N", "8j", 0.2493, 0.3339, 0.7495]], "relaxed_in": "r²SCAN", "starting_structure": "a calculated one from the Alexandria database"}, "ground_state": {"method": "r²SCAN", "program": "our DFT code", "energy_above_hull_meV_per_atom": 1, "magnetic_order_without_4f_moments": "none"}, "notes_on_the_results": {"notes": ["The remaining notes are on the crystal's structure and ground state.", "In r²SCAN, a gap as narrow as this crystal's is often half the real one, or less."]}, "run_times": {"this_property": ["Our DFT code, r²SCAN single point with density of states (12 atoms, 180 k-points, 1,210-point k-mesh for the density of states): 49 s on 16 vCPUs (Intel Xeon)."]}}